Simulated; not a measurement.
{"fragment": "Ru(CH2CHCHCH2)(PhEt)", "formula": "RuC12H16", "covered_by": "PhEt*, 2 in the cell, or 1.2 a nm²", "abbreviations": {"PhEt": "ethylbenzene, C8H10"}, "face": "Ru(10-15)", "about": "Part of a network of reactions for the thermal atomic layer deposition of Ru on itself. The slab was cut from the crystal at rev-vdW-DF2's lattice (a = 2.711, c = 4.276 Å), and is 7.2 Å thick, with its lowest 50% of atoms held. It has narrow (0001) terraces, between steps of both close-packed sorts. In rev-vdW-DF2's tests of this slab with Cl, CO and an adatom, a finer k-mesh than the energies' moved an energy of adsorption by up to 0.01 eV (0.6%), a wider cell (where the site was the same) by 0.01 eV (0.6%), and more held layers by 0.13 eV (7.0%), where the percentages are of those energies' mean size.", "method": "Plane-wave PAW DFT in our DFT code. rev-vdW-DF2 made the structures and vibrations, from starts that learned potentials proposed, and r²SCAN+rVV10, optB88-vdW and RPBE are single points on those structures. optB88-vdW is close kin to rev-vdW-DF2, so their agreement shows little. RPBE has no dispersion, so it binds large fragments too weakly, to the slab and to each other. A star marks what is adsorbed. Energies are electronic, with no zero-point energy unless they say so. PET-MAD ran with D3 dispersion. The slab is Ru100, with its lowest 50 atoms held, in a cell of 1.69 nm² by 25 Å, with a dipole correction. Its k-mesh is 2×2 shifted for structures and 2×2 shifted for energies, which are extrapolated from a Gaussian smearing of 0.2 eV. Each energy had a search for lower electronic states. rev-vdW-DF2's also tested for a magnet, and the other methods have spin only where it found one. In a bond or a structure the slab's atoms are marked (s) and the layer's (l), and z is from the slab's highest atom under the layer alone. Atoms count as bonded within 1.22 times the sum of their covalent radii plus 0.1 Å, and hollows of different stacking aren't told apart. Wavenumbers are with the slab held still, so by the reduced mass the stretch of a bond to one of its atoms is too low, by up to about half where that atom is much the lighter. The layer is held still too, so the stretch of a heavy atom's bond to one of its light atoms can be several times too low. The layer's copies are spectators, and whatever the equation names is added to them. Every structure has that same count, which stay whole on the slab but are arranged anew, and its energy is taken against the layer alone, as its own search arranged it, which needn't be the lowest way. What is added can squeeze the spectators into the rest of a small cell, which can cost more than on a wide face at this coverage. Only a metal atom that is added, bare or in a complex, may bond to spectators, and not if one of its ligands is their like. Any other bond to one counts as another species, and so as another step. Whether such a layer would form, or last at a process's temperature, isn't tested here.", "the_layer_alone_in_rev-vdW-DF2": {"copies_by_their_bonds": {"C to 1 Ru (×5)": 2}}, "known_errors": ["Against 9 binding energies of H, O and small molecules on Ru, Rh and Ir, derived from measurements, the mean absolute error was 0.33 eV (29% of the mean size) in rev-vdW-DF2, 0.49 (43%) in r²SCAN+rVV10, 0.33 (29%) in optB88-vdW and 0.29 (25%) in RPBE. In rev-vdW-DF2, all of them were too strong. RPBE's error is mostly that of NH₃ and two alkanes, which it binds too weakly or not at all. In rev-vdW-DF2, 7 differences between them of over 0.2 eV (0.61 on average) were 25% off, and 100% had the right sign. So rev-vdW-DF2 missed our pass mark (0.2 eV and 25%, with differences under 50% off and 85% right in sign). Trends between faces are barely tested. No measured case had a halogen, a precursor or a large ligand, or was on Mo or a compound.", "In all 26 whole reactions that were checked against tabulated enthalpies (of metal halides, carbonyls and RuO₄), all four methods put the way from the gaseous precursor to the film too far uphill, by a mean 1.6 to 1.9 eV a molecule (47% to 57% of the mean size). Their spread doesn't show this error, and how it's shared among the steps is unknown.", "That check is of clean faces. Among spectators only two values were checked, water's binding among O on Ru and CO's barrier to burning among O on Rh (with 0.44 of a layer, against the measured 0.5), and the mean absolute error was 0.18 eV (20% of the mean size) in rev-vdW-DF2, 0.33 (37%) in r²SCAN+rVV10, 0.18 (21%) in optB88-vdW and 0.27 (30%) in RPBE. These are too few for a pass.", "A lower arrangement may exist. A fragment that is no step's reactant has seldom had such a start.", "Of 161 random states and tops on covered faces, a search twice as long from another seed found one lower by over 0.1 eV for 29 (18%), by 1.12 eV at most, and only a higher one for 25. It found one for 1 of the 2 that had none.", "In 14 random cases with no spin in the narrower cells, VASP's r²SCAN+rVV10 gave the saddles' heights over their two ends within 0.008 eV of this program's on average (1.0% of their mean size), and 0.04 eV at worst."], "search": "The learned potential PET-MAD relaxed 56 starts, and then 48 changes to the lowest. The starts brought the free molecule down onto the layer or into a hole in it, or took its poses from the clean face, so a lower form may lie behind a barrier. Some were set aside, as it broke up (1 start). Another learned potential relaxed the lowest again. DFT relaxed 4 of the proposed structures.", "reaction": "Ru(CH2CHCHCH2)(PhEt)(g) → Ru(CH2CHCHCH2)(PhEt)*", "its_energy_eV": {"covered": {"rev-vdW-DF2": -4.98, "r²SCAN+rVV10": -5.47, "optB88-vdW": -4.86, "RPBE": -1.61, "range": "3.86 eV, 91% of their mean size (0.61 eV without RPBE)", "signs": "agree"}, "clean": {"rev-vdW-DF2": -5.05, "r²SCAN+rVV10": -5.55, "optB88-vdW": -4.97, "RPBE": -2.28}}, "entrance": "PET-MAD pressed the molecule through the layer onto the slab and lifted it off in several ways, and DFT relaxed only the highest point of the lowest one or two, with the height of its centre held and springs that keep its bonds from stretching far, which can raise it. A point whose layer then moved by over 0.8 Å is passed over, so the easiest way in may be lower. It lay 5.2 Å from the slab, and at -0.34 eV against the free molecule in rev-vdW-DF2. So no clear barrier over the gas was seen, but the potential may hide one further in. The layer moved by up to 0.5 Å in that relaxation, so a point further in may lie higher.", "in_rev-vdW-DF2": {"bonded": "Ru to 5 Ru; C to 1 Ru (×7); C to 2 Ru", "bonded_on_the_clean_face": "Ru to 5 Ru; C to 1 Ru (×6)", "bonds_to_the_slab_Å": {"Ru1–Ru(s)": [2.49, 2.58, 2.58, 2.67, 2.7], "C2–Ru(s)": [2.14], "C5–Ru(s)": [2.38, 2.49], "C7–Ru(s)": [2.27], "C19–Ru(s)": [2.21], "C20–Ru(s)": [2.25], "C22–Ru(s)": [2.22], "C24–Ru(s)": [2.26], "C26–Ru(s)": [2.28]}, "own_bonds_Å": {"C2–C5": 1.44, "C5–C7": 1.45, "Ru1–C9": 2.17, "C7–C9": 1.49, "C12–C16": 1.53, "C16–C19": 1.51, "C19–C20": 1.43, "C20–C22": 1.46, "C22–C24": 1.46, "C24–C26": 1.43, "Ru1–C28": 2.27, "C19–C28": 1.46, "C26–C28": 1.46}, "bader_charge_e": -0.88, "bader_charges_e": {"Ru1": 0.22, "C2": -0.16, "C5": -0.15, "C7": -0.1, "C9": -0.17, "C12": 0.03, "C16": 0.06, "C19": -0.1, "C20": -0.13, "C22": -0.1, "C24": -0.11, "C26": -0.11, "C28": -0.12}, "work_function_eV": {"the_layer_alone": 3.91, "with_it": 3.54}, "wavenumbers_cm-1": "46 72 97 99 120 132 145 153 164 179 188 207 220 264 302 310 331 343 348 389 438 446 471 477 523 532 549 601 621 650 697 721 729 750 765 784 839 841 850 857 889 936 940 947 949 959 1003 1029 1043 1066 1081 1117 1127 1141 1144 1215 1262 1276 1291 1315 1342 1347 1352 1366 1376 1379 1388 1413 1422 1438 1446 2572 2689 2907 2936 2944 2968 2985 2988 2989 3001 3006 3010 3017 3046 3064 3083", "to_the_nearest_spectators_Å": ["H25–H(l) 1.90", "H23–H(l) 2.32"], "structure_Å": "Ru1 0.00 0.00 0.59; C2 -3.06 -3.33 2.14; H3 -3.10 -2.37 2.65; H4 -3.74 -4.09 2.55; C5 -1.78 -3.81 1.68; H6 -1.55 -4.91 1.85; C7 -0.59 -2.99 1.51; H8 0.35 -3.54 1.62; C9 -0.54 -1.58 1.98; H10 0.28 -1.47 2.71; H11 -1.48 -1.24 2.44; C12 0.33 3.68 4.13; H13 1.28 4.23 4.22; H14 -0.47 4.33 4.52; H15 0.39 2.79 4.77; C16 0.07 3.29 2.67; H17 -0.01 4.23 2.07; H18 -0.91 2.79 2.58; C19 1.14 2.41 2.09; C20 2.36 3.02 1.63; H21 2.45 4.11 1.74; C22 3.59 2.27 1.38; H23 4.53 2.79 1.59; C24 3.53 0.84 1.69; H25 4.48 0.35 1.86; C26 2.33 0.22 2.16; H27 2.40 -0.74 2.67; C28 1.09 0.97 2.33; H29 0.42 0.65 3.14; Ru(s) -0.82 1.27 -1.49; Ru(s) 0.55 -1.21 -1.51; Ru(s) -2.10 -1.01 -0.71; Ru(s) 1.12 2.35 -0.13; Ru(s) 2.48 -0.08 -0.09; Ru(s) -3.40 -3.24 0.03; Ru(s) -2.04 -5.62 0.00; Ru(s) -0.81 -3.38 -0.71; Ru(s) 3.70 2.16 -0.84; H(l) 4.44 -1.45 2.49; H(l) 6.37 3.65 2.70"}, "doubts": ["Some of these results are doubtful; see the notes after them."], "notes_on_the_results": {"doubts": ["Ru(CH2CHCHCH2)(PhEt)* has a ring that lies on the surface, and holds its Ru by only one carbon, so it's well on the way to splitting.", "Ru(CH2CHCHCH2)(PhEt)* on the clean face has a ring that lies on the slab, and holds its Ru by only one carbon, so it's well on the way to splitting."]}, "run_times": ["a search for a fragment's layers with the learned potential PET-MAD (190 atoms): 4,506 s on 16 vCPUs (AMD EPYC).", "anneals by molecular dynamics, and relaxations with a learned potential, and not DFT (136 atoms): 120 s on one shared H100.", "relaxations with a learned potential, and not DFT, 2 runs (136 to 165 atoms): 1 to 2 s each on one shared H100.", "rev-vdW-DF2 relaxation of a slab in our DFT code, 8 runs (136 to 165 atoms): 433 to 1,641 s each on 16 vCPUs (AMD EPYC, Intel Xeon).", "rev-vdW-DF2 single point on a slab in our DFT code, with a search for lower electronic states, 7 runs (136 to 165 atoms): 95 to 2,129 s each on 16 vCPUs (AMD EPYC, Intel Xeon).", "a search for a fragment's poses with the learned potential PET-MAD (129 atoms): 3,362 s on 16 vCPUs (Intel Xeon).", "a search for a fragment's poses among spectators with the learned potential PET-MAD (165 atoms): 4,113 s on 16 vCPUs (Intel Xeon).", "r²SCAN+rVV10 single point on a slab in our DFT code, with a search for lower electronic states, 4 runs (136 to 165 atoms): 345 to 636 s each on 16 vCPUs (AMD EPYC, Intel Xeon).", "optB88-vdW single point on a slab in our DFT code, with a search for lower electronic states, 4 runs (136 to 165 atoms): 85 to 124 s each on 16 vCPUs (AMD EPYC).", "RPBE single point on a slab in our DFT code, with a search for lower electronic states, 4 runs (136 to 165 atoms): 78 to 168 s each on 16 vCPUs (AMD EPYC, Intel Xeon).", "rev-vdW-DF2 force constants of an adsorbate by finite differences in our DFT code, 5 runs (165 atoms): 1,337 to 3,425 s each on 16 vCPUs (AMD EPYC, Intel Xeon).", "rev-vdW-DF2 relaxation with a molecule's height held in our DFT code, with the learned potential PET-MAD choosing the steps, 2 runs (165 atoms): 977 to 1,668 s each on 16 vCPUs (Intel Xeon)."]}